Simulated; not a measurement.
{"formula": "Sm2O2Se", "space_group": "P-3m1", "property": "surface energy and band edges", "of": {"face": "(0 1 -1 1)", "termination": "O, with Sm at 0.76 Å beneath it as cut"}, "method": {"name": "r²SCAN on a slab, with HSE06 for the band edges that are marked so", "program": "our DFT code", "known_error": "In our tests on ten faces, ionisation energies were on average 0.4 eV off in HSE06 and 0.8 in r²SCAN, and up to 1.1 and 1.7 too low (MgO), and seven faces' affinities 0.3 and 0.4 eV off on average, and up to 0.9 and 1.2; the surface energy is untested."}, "notes": ["The band edges are the crystal's own, and leave out the face's states in the gap.", "The cut breaks 6.6 Sm–O (2.35 Å) and 6.6 Sm–Se (3.03 Å) bonds per nm², for the two new faces together.", "The band edges leave out the 4f levels of Sm, which may really lie in the gap and set the ionisation energy or the affinity.", "The slab is bare and stoichiometric. A learned potential (PET-OMat) chose its cut and starting positions, from which r²SCAN relaxed it, with its middle held. A reconstruction may have been missed.", "The remaining notes are on the crystal's structure and ground state.", "Sm is calculated as trivalent, with its 4f electrons held in the core, so their moment and levels are left out. Its PAW file is pslibrary's, regenerated with an added f projector that was set by agreement with VASP.", "Sm's empty 4f level may really lie below the conduction band, and narrow the gap.", "The gap in r²SCAN is usually too narrow, unless a real 4f level lies inside it."], "caution": "The crystal's structure or ground state is in some doubt; see the notes after the results.", "values": {"surface_energy_J_per_m2": 0.69, "ionisation_energy_eV": 5.1, "electron_affinity_eV": 2.61, "ionisation_energy_hse06_eV": 5.41, "electron_affinity_hse06_eV": 2.29, "gap_at_face_eV": 2.28, "filled_surface_states_above_valence_top_eV": 0.21, "tensile_surface_stress_averaged_over_directions_N_per_m": 1.3, "outer_atoms_move_out_from_slab_middle_A": {"O": -0.21}}, "structure": {"cell": {"a": 3.935, "c": 6.943}, "sites": [["Sm", "2d", "1/3", "2/3", 0.2895], ["O", "2d", "1/3", "2/3", 0.6254], ["Se", "1a", 0, 0, 0]], "relaxed_in": "r²SCAN", "starting_structure": "a measured one from the Crystallography Open Database", "slab": {"atoms": 35, "thickness_A": 21.4, "surface_cell": {"a": 3.93, "b": 7.98, "gamma": 104.3}}}, "ground_state": {"method": "r²SCAN", "program": "our DFT code", "energy_above_hull_meV_per_atom": 0, "magnetic_order_without_4f_moments": "none"}, "notes_on_the_results": {"notes": ["The remaining notes are on the crystal's structure and ground state.", "Learned potentials relaxed some other structures of this formula and put them higher, and DFT didn't calculate them, so one may still be lower."]}, "run_times": {"this_property": ["The learned potential PET-OMat, first guess at the structure, which DFT may not use (5 atoms): 9 s on 4 vCPUs (AMD EPYC).", "The learned potential PET-OMat, screening and relaxations of candidate slabs, 3 runs (at most 128 atoms): from 20 s (1 face) to 97 s (12 faces) on 16 vCPUs (Intel Xeon), summing to 2.7 min.", "Our DFT code, r²SCAN relaxation in a fixed cell, 4 runs (cell with vacuum): from 21 s (25 atoms, 15 k-points, 5 steps) to 54 s (70 atoms, 9 k-points, 6 steps) on 16 vCPUs (AMD EPYC), summing to 2.4 min.", "Our DFT code, r²SCAN relaxation in a fixed cell, 2 runs (25 k-points, cell with vacuum): 10 s (10 atoms, 4 steps) and 12 s (15 atoms, 2 steps) on 4 vCPUs (Intel Xeon).", "Our DFT code, r²SCAN single point, 8 runs: from 6 s (10 atoms, 16 k-points, cell with vacuum) to 39 s (25 atoms, 18 k-points, cell with vacuum) on 4 vCPUs (Intel Xeon), summing to 2.0 min.", "Our DFT code, r²SCAN single point, 4 runs (cell with vacuum): from 12 s (50 atoms, 4 k-points) to 32 s (70 atoms, 9 k-points) on 16 vCPUs, summing to 90 s.", "Our DFT code, r²SCAN single point with band energies, 2 runs (cell with vacuum): 39 s (35 atoms, 18 k-points, bands at 32 k-points) and 64 s (70 atoms, 9 k-points, bands at 20 k-points) on 16 vCPUs (AMD EPYC).", "Our DFT code, r²SCAN single point with band energies, 3 runs: from 5 s (5 atoms, 144 k-points, bands at 1 k-point) to 17 s (15 atoms, 36 k-points, bands at 16 k-points, cell with vacuum) on 4 vCPUs (Intel Xeon), summing to 27 s.", "Our DFT code, HSE06 single point, 4 runs: from 13 s (5 atoms, 144 k-points) to 29 min (50 atoms, 4 k-points, cell with vacuum) on 16 vCPUs, summing to 37 min.", "Together these used 12 vCPU-hours.", "These runs were for 3 cuts of its faces together."]}}